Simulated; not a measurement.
{"formula": "Ba3Au4In2Ga2", "space_group": "P-3m1", "property": "relaxed structure and formation energy", "method": {"name": "r²SCAN", "program": "dft", "known_error": "On alloys and other crystals with few anions or none in our tests, it missed measured formation enthalpies by 0.05 eV per atom and volumes by 1.5% on average. Its competing phases and elements may have used any of our builds. Put on one zero, their energies agreed within 0.13 meV per atom in nine of ten, but about one magnetic run in fifty ended in another state."}, "notes": ["A learned potential took the relaxation's first steps, and DFT finished it. No distortion of lower symmetry was looked for, except any that an order of spins or orbitals brings, so the crystal may be unstable against one.", "The values with spin–orbit coupling rest on a further run, with no atom moved and the spins started along c. All the others leave it out.", "The hull is built from a list of measured and predicted phases of these elements, in the same method. Most of those were relaxed by a learned potential and then loosely by DFT, which in a few left the potential's cell as it was.", "In our tests the cohesive energies of 22 transition metals missed by 0.4 eV per atom on average, and a compound carries its elements' errors in proportion.", "The states at the Fermi level are averaged over about 0.1 eV.", "A label such as Ba1 counts that element's sites, in the structure's order.", "The formation energy is relative to bcc Ba, fcc Au, tetragonal In and α-Ga.", "Our list of phases has no other structure of this formula, so none was compared."], "caution": "Some of these results are doubtful; see the notes after them.", "values": {"formation_energy_eV_per_atom": -0.603, "energy_above_hull_meV_per_atom": 103, "cohesive_energy_eV_per_atom": 3.36, "band_gap_eV": 0.0, "states_at_fermi_level_per_eV_per_atom": 0.52, "unenhanced_sommerfeld_coefficient_mJ_per_K2_per_mol_of_atoms": 1.24, "density_g_per_cm3": 8.25, "volume_Å3_per_atom": 28.71, "magnetic_order": "antiferromagnetic", "kind_of_order_is_decided_in_this_method": true, "net_moment_μB_per_formula_unit": 0.0, "formation_energy_with_spin_orbit_eV_per_atom": -0.611, "band_gap_with_spin_orbit_eV": 0.0, "states_at_fermi_level_with_spin_orbit_per_eV_per_atom": 0.53, "dimensions_of_bonding": 3, "is_polar": false, "nearest_neighbours_Å": {"Au–Ga": 2.7, "Au–In": 2.78, "Ba–Au": 3.4}, "neighbours": {"Ba1": "6 Au at 3.52 Å and 6 Ga at 3.54 Å", "Ba2": "6 Au (3 at 3.40 and 3 at 3.53 Å), 3 Ga at 3.51 Å and 3 In at 3.85 Å", "Au1": "3 Ga at 2.70 Å and 6 Ba (3 at 3.52 and 3 at 3.53 Å)", "Au2": "4 In (3 at 2.78 and 1 at 2.79 Å) and 3 Ba at 3.40 Å", "In": "4 Au (3 at 2.78 and 1 at 2.79 Å), 3 In at 3.43 Å and 3 Ba at 3.85 Å", "Ga": "3 Au at 2.70 Å and 6 Ba (3 at 3.51 and 3 at 3.54 Å)"}, "lowest_mixture_of_other_formulas": [{"formula": "BaAuIn2Ga", "space_group": "I4mm", "share_of_atoms": 0.455, "formation_energy_eV_per_atom": -0.621, "structure_is_by_analogy": true}, {"formula": "BaAu2", "space_group": "P6/mmm", "share_of_atoms": 0.273, "formation_energy_eV_per_atom": -0.816, "structure_is_from": "the Materials Project"}, {"formula": "BaAuGa", "space_group": "P2_13", "share_of_atoms": 0.273, "formation_energy_eV_per_atom": -0.738, "structure_is_from": "OQMD"}], "energy_above_that_mixture_meV_per_atom": 103}, "structure": {"cell": {"a": 4.674, "c": 16.693}, "sites": [["Ba", "1a", 0, 0, 0], ["Ba", "2c", 0, 0, 0.2723], ["Au", "2d", "1/3", "2/3", 0.1357], ["Au", "2d", "1/3", "2/3", 0.6035], ["In", "2d", "1/3", "2/3", 0.4366], ["Ga", "2d", "1/3", "2/3", 0.8623]], "relaxed_in": "r²SCAN", "before_relaxation": {"source": "a calculated one from the Alexandria database", "space_group": "P-3m1", "cell": {"a": 4.747, "c": 16.72}, "sites": [["Ba", "1a", 0, 0, 0], ["Ba", "2c", 0, 0, 0.2719], ["Au", "2d", "1/3", "2/3", 0.1356], ["Au", "2d", "1/3", "2/3", 0.6056], ["In", "2d", "1/3", "2/3", 0.4356], ["Ga", "2d", "1/3", "2/3", 0.8625]]}}, "notes_on_the_results": {"notes": ["Only some starts reach its moments, and DFT often gives such a metal moments that the real one lacks, so this one's may not be real."]}, "run_times": {"relaxation_and_ground_state": ["The learned potential PET-MAD, first guess at the structure, which DFT may not use (11 atoms): 12 s on 4 vCPUs (AMD EPYC).", "r²SCAN single point, 8 runs (11 atoms): from 16 s (144 k-points, light settings) to 42 s (144 k-points, spin-polarised, light settings) on 4 vCPUs (Intel Xeon), summing to 4.0 min.", "r²SCAN single point, 5 runs (spin-polarised): from 19 s (11 atoms, 324 k-points) to 86 s (22 atoms, 128 k-points, light settings) on 16 vCPUs (Intel Xeon), summing to 3.5 min.", "r²SCAN relaxation (11 atoms, 144 k-points, 5 steps): 11 s on 16 vCPUs (Intel Xeon).", "r²SCAN single point with band energies (11 atoms, 324 k-points, bands at 95 k-points, spin-polarised): 62 s on 16 vCPUs (Intel Xeon).", "r²SCAN single point with density of states (11 atoms, 72 k-points, 576-point k-mesh for the density of states, spin-polarised): 45 s on 16 vCPUs (Intel Xeon).", "r²SCAN+SOC single point with density of states (11 atoms, 72 k-points, 576-point k-mesh for the density of states): 2.0 min on 16 vCPUs (Intel Xeon).", "Together these used 2.3 vCPU-hours."]}}